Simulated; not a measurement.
{"series": "Loss of Ph from TiPhZ3 as a radical, in the gas", "what_changes": "the ligand Z, which stays", "about": "These values are gathered from the members' own records, and the series may have further members that aren't given here. A pair of members is compared in the methods that have both. The methods disagree on it if two put it in opposite orders, each by more than any stated margin, and it's otherwise too close to tell if one is within that margin. Signs are counted likewise. A percentage is null where the mean size is within the margin. Agreement between methods doesn't show that they're right.", "quantities": [{"quantity": "the reaction's enthalpy at 298 K, in kJ/mol", "methods_and_checks": ["Single points, in Gaussian bases, on PBE0-D3(BJ) structures, with shared vibrational and spin–orbit terms. CCSD(T) is in a triple-zeta basis, with MP2's correction to quadruple zeta. A member may never have been made. The check that follows covers only the members that are marked as within it. On 30 measured transition metals' bond enthalpies (nearly all to F, Cl or methyl, and none of them to Zr or Hf), ωB97M-V is off by a mean of 18 kJ/mol (4.8%), and passes the marks that were set beforehand."], "members": [{"member": "TiPhCl3 (Z = Cl)", "note": "ωB97M-V's reaction energy is 28 kJ/mol below CCSD(T)'s 278 (both electronic), so the main value is unsure.", "ωB97M-V": 241.7, "PBE0-D3(BJ)": 248.7, "r²SCAN-D4": 261.8, "ωB97M(2)": 266.7, "CCSD(T)": 270.0}, {"member": "TiPh(NMe2)3 (Z = NMe2, dimethylamido)", "note": "ωB97M-V's reaction energy is 26 kJ/mol below CCSD(T)'s 347 (both electronic), so the main value is unsure.", "ωB97M-V": 312.0, "PBE0-D3(BJ)": 308.3, "r²SCAN-D4": 309.6, "ωB97M(2)": 334.7, "CCSD(T)": 338.5}, {"member": "TiPh(OMe)3 (Z = OMe, methoxo)", "ωB97M-V": 271.5, "PBE0-D3(BJ)": 271.2, "r²SCAN-D4": 278.0, "ωB97M(2)": 287.5, "CCSD(T)": 290.5}], "agreement": {"margin": 4.0, "all methods": {"on_each_member's_sign": {"agree": 3, "disagree": 0}, "on_each_pair's_order": {"agree": 3, "disagree": 0}}, "PBE0-D3(BJ) against ωB97M-V": {"on_each_member's_sign": {"agree": 3, "disagree": 0}, "on_each_pair's_order": {"agree": 3, "disagree": 0}, "mean_difference": 1.0, "mean_absolute_difference_as_percent_of_the_mean_size": 1.3, "mean_absolute_difference_in_changes_between_members_as_percent_of_their_mean_size": 15.2}, "r²SCAN-D4 against ωB97M-V": {"on_each_member's_sign": {"agree": 3, "disagree": 0}, "on_each_pair's_order": {"agree": 3, "disagree": 0}, "mean_difference": 8.07, "mean_absolute_difference_as_percent_of_the_mean_size": 3.5, "mean_absolute_difference_in_changes_between_members_as_percent_of_their_mean_size": 32.0}, "ωB97M(2) against ωB97M-V": {"on_each_member's_sign": {"agree": 3, "disagree": 0}, "on_each_pair's_order": {"agree": 3, "disagree": 0}, "mean_difference": 21.2, "mean_absolute_difference_as_percent_of_the_mean_size": 7.7, "mean_absolute_difference_in_changes_between_members_as_percent_of_their_mean_size": 12.8}, "CCSD(T) against ωB97M-V": {"on_each_member's_sign": {"agree": 3, "disagree": 0}, "on_each_pair's_order": {"agree": 3, "disagree": 0}, "mean_difference": 24.6, "mean_absolute_difference_as_percent_of_the_mean_size": 8.9, "mean_absolute_difference_in_changes_between_members_as_percent_of_their_mean_size": 13.2}}}, {"quantity": "the length of the bond that breaks, in Å", "methods_and_checks": ["Relaxed in PBE0-D3(BJ), in the DFT code. On 33 measured gas-phase bond lengths, PBE0-D3(BJ) is off by a mean of 0.009 Å (0.5%), and passes the marks that were set beforehand."], "members": [{"member": "TiPhCl3 (Z = Cl)", "PBE0-D3(BJ)": 2.015}, {"member": "TiPh(NMe2)3 (Z = NMe2, dimethylamido)", "PBE0-D3(BJ)": 2.12}, {"member": "TiPh(OMe)3 (Z = OMe, methoxo)", "PBE0-D3(BJ)": 2.084}]}]}